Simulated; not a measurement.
{"formula": "Ba2La2O5", "space_group": "Pnma", "property": "band gap", "method": {"name": "HSE06, without phonons or spin–orbit coupling, but for the values that name the coupling", "program": "dft", "known_error": "In our tests on 150 semiconductors to which it gave 1 to 4 eV, HSE06 missed the measured gap by 0.3 eV on average, and was up to about 1 eV too narrow in ionic ones."}, "notes": ["In our tests on 16 gaps under 4 eV, HSE06 with the coupling was 0.2 eV narrower than measured on average, and it can be 1 eV narrower in an ionic crystal.", "Coordinates of k are in the reciprocal axes of the conventional cell."], "caution": "The crystal's structure or ground state is in some doubt; see the notes after the results.", "structure": {"cell": {"a": 6.579, "b": 17.229, "c": 6.58}, "sites": [["Ba", "8d", 0.0437, 0.1115, 0.4847], ["La", "4a", 0, 0, 0], ["La", "4c", 0.0596, 0.25, 0.9545], ["O", "4c", 0.4094, 0.25, 0.8643], ["O", "8d", 0.0501, 0.6396, 0.8991], ["O", "8d", 0.2044, 0.5255, 0.2956]], "relaxed_in": "r²SCAN", "starting_structure": "a calculated one from the Alexandria database"}, "values": {"band_gap_eV": 3.92, "gap_type": "direct", "valence_top_at": "Γ", "conduction_bottom_at": "Γ", "least_direct_gap_eV": 3.92, "band_gap_with_spin_orbit_eV": 3.82}, "ground_state": {"method": "r²SCAN", "program": "dft", "energy_above_hull_meV_per_atom": 70, "band_gap_eV": 2.94, "magnetic_order": "none"}, "notes_on_the_results": {"notes": ["The valence bands are as high at the zone-boundary point k = (0.5, 0, 0.5), to within 0.01 eV.", "The gap with spin–orbit coupling is HSE06's, less the 0.10 eV that the coupling takes from the gap in r²SCAN on this structure.", "The remaining notes are on the crystal's structure and ground state.", "Another structure of this formula, one built by analogy in space group Pbam, lies 12 meV per atom below the crystal."]}, "run_times": {"this_property": ["HSE06 single point with band energies (36 atoms, 18 k-points, bands at 6 k-points): 82 s on 32 vCPUs (Intel Xeon).", "r²SCAN+SOC single point with band energies (36 atoms, 18 k-points, with a search for the band edges over many further k-points): 82 s on 16 vCPUs (AMD EPYC).", "Together these used 66 vCPU-minutes.", "Of these, the runs added for a study of the band edges with spin–orbit coupling (methods run: r²SCAN+SOC) used 22 vCPU-minutes.", "A calculation may also rest on runs that weren't added for it."]}}